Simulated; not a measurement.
{"formula": "Hf2Mn", "space_group": "Fd-3m", "property": "a calculation that gave no result", "of": {"calculation": "a search for hops corrected by DFT", "settings": {"ion": "Hf", "by": "interstitial", "directions": 1}}, "method": {"name": "a search for hops corrected by DFT, for the crystal as relaxed in r²SCAN", "program": "UPET 0.3.1, and the DFT code"}, "notes": ["The remaining notes are on the crystal's structure and ground state.", "r²SCAN can give a metal moments that are too large, or that the real one lacks, and can choose the wrong order.", "r²SCAN's large moments on Mn made several metals' volumes over 5% too large in our tests."], "caution": "The crystal's structure or ground state is in some doubt; see the notes after the results.", "structure": {"origin_choice": 2, "cell": {"a": 12.25}, "sites": [["Hf", "16c", 0, 0, 0], ["Hf", "48f", 0.4363, 0.125, 0.125], ["Mn", "32e", 0.2113, 0.2113, 0.2113]], "relaxed_in": "r²SCAN", "starting_structure": "a calculated one from the Materials Project"}, "ground_state": {"method": "r²SCAN", "program": "dft", "energy_above_hull_meV_per_atom": 37, "magnetic_order": "antiferromagnetic"}, "notes_on_the_results": {"notes": ["No barrier is given for interstitial Hf, since DFT didn't settle the saddle in 10 steps from the learned potential's structure. The search ran in the learned potential PET-OMat, in a supercell of 96 atoms that repeats every 12.2 Å, with the crystal's lattice held. The interstitial is neutral, since the crystal is a metal. As the potential relaxes it, without DFT, the interstitial can rest in several forms. Form A is a pair of Hf atoms 2.97 Å apart that share one Hf1 site. Form B, which is 0.69 eV higher, is at (0.12, 0.12, 0.12), with 4 Mn at 2.40 to 2.44 Å and 4 Hf at 2.91 Å. In r²SCAN, with the potential's correction for the cell's size, form A is the lowest, and form B is 0.68 eV higher. Energies are counted from the interstitial's lowest form, and the potential's values, with the same correction for the cell's size, are in brackets. Those values, all of the potential's other figures below and the lengths of the hops come from structures that the potential relaxed and DFT didn't. The interstitial's hop calculated in r²SCAN is one from form A to form B, in which 2 atoms move together, by 1.49 and 1.13 Å, with its saddle at 0.72 eV (0.72). DFT's steps broke off before they had settled the saddle at 0.72 eV, so that energy is only the last step's, and is no result. The potential's own energies, on structures that it relaxed and DFT didn't, give 0.72 eV. Taken as they stand, DFT's give a path in all three directions at 0.72 eV, which includes +0.06 eV for the cell's size, from structures that the potential relaxed and DFT didn't. That figure comes from a run that broke down, so it is no result. For such a defect a potential can be much farther from DFT than for a simple ion in a salt. In the supercell the potential has 0.66 eV for the saddle that limits its own easiest path, and on the same structures, with no atom moved, a second potential, MACE-MPA-0, has 0.35 eV.", "The remaining notes are on the crystal's structure and ground state.", "Learned potentials relaxed some other structures of this formula and put them higher, and DFT didn't calculate them, so one may still be lower.", "In its magnetic order, a distortion strains the crystal by up to 0.4% and shifts atoms by up to 0.03 Å, which is averaged out in the structure that is given."]}, "run_times": {"this_calculation": ["The learned potential PET-OMat, relaxations and nudged elastic bands for an interstitial's hops, then single points of the smaller cell in MACE-MPA-0 (97 atoms, at least 1 path, minima and saddles relaxed again with 193 atoms): 97 s on 16 vCPUs (AMD EPYC).", "The learned potential PET-OMat, finite-difference Hessian to precondition DFT's steps, 3 runs (97 atoms): 3.2 to 3.4 min each on 4 vCPUs (AMD EPYC), summing to 9.9 min.", "r²SCAN single point, 22 runs (97 atoms, 32 k-points, spin-polarised): 9.8 to 37 min each on 16 vCPUs, summing to 6.4 h.", "Together these used 103 vCPU-hours."]}}